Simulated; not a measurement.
{"what": "One Ar atom of 50 eV hits Ge(100)-(2×1), with one Cl on each dimer atom, along the normal, as an ion from a plasma would", "aimed_at": "a point 0.1 Å from the highest Ge atom", "series": "Other records change one of the energy, the projectile, the angle, the aim and the surface.", "method": "Born–Oppenheimer dynamics on r²SCAN forces from plane-wave PAW DFT in VASP, at a cutoff of 400 eV, with the PAW files Ge_d, H_GW, Cl_h and Ar_GW, the Γ point, Gaussian smearing of 0.08 eV and no dipole correction. Our script moved the atoms by velocity Verlet, with a varying time step. The slab was relaxed in r²SCAN, to forces of 0.04 eV/Å, and starts at rest, with no thermal or zero-point motion. The Ar arrives as a neutral atom with 50 eV far from the surface, and stands for an ion that has been neutralised on its way in. The atoms at the slab's back are on weak springs, with friction and a mass of at least 16 daltons, so that they take up the shock as a deep solid would. Atoms over 6.4 Å to the side of the first contact have a weaker friction, which takes up what would have spread sideways, unless the projectile has touched them or they're off their sites. Spin-polarised states are tried as atoms come loose. They're also tried every 70 steps while a bond is broken. From 161 fs on, up to 32 more trials come every four steps while a recoil of B, C, N, O, S, Se, Mo or W that has been torn from its bonds has no moment, or has come back with a high spin (when a lower one is tried), and up to 20 of them every ten steps while a bond is broken and there's no spin. A torn recoil counts as loose. If a trial's state is lower, and the atom or group that gains the moment is loose, that gets the difference back as motion, having been pulled back by too high a state. Otherwise the difference is lost. Whatever comes clear of the slab is taken out of the cell, and its energy is corrected for the rest of its way by calculating it and the slab apart. The run ends 60 fs after the last atom had 1 eV or was on its way out, or at a limit of time or steps. It goes on for up to 510 fs after the hardest collision while a halogen, or a projectile heavier than He, is driven in and most of the energy is potential, since it may then rebound. If a bond has changed, an atom other than H is over 2 Å from its place, or the slab has gained or lost an atom, it's then relaxed with its back held, which is a sudden quench. But this flight was stopped early, at 410 fs, and wasn't relaxed, so its greatest and closest values are those up to then.", "surface": "The slab was cut from the bulk crystal, with 7 atomic layers and an H-capped back. The lowest 2 layers and their H are held. For this impact it was repeated sideways, to 2 times the area and thickened by 2.8 Å of its crystal. The cell is Ge₁₄₄Cl₁₆H₃₂, over 256 Å², and 14.1 Å thick. Here only 64 atoms count as its back, and the rest are free.", "known_errors": "This is one trajectory, and no yield or mean. The first collision changes smoothly with the aim and the energy, but what leaves and what damage stays can change wholly with a shift of a few tenths of an Å, as a real surface's vibrations would bring. The surface is undamaged, where one under a plasma is soon disordered. The electrons stay in their ground state, so an ion's neutralisation energy and any heating of the electrons are left out. Along the part of its path that lies no more than 1 Å outside the slab, Lindhard and Scharff's formula puts the projectile's loss to them at 1.3 eV (3% of its energy), which is only a rough guide for so slow an atom. The usual cells' sizes and frictions were tested with the learned potential NEP89 and a ZBL repulsion, on 780 impacts of Ar at 25 to 75 eV on 13 surfaces, against cells of about 800 to 1,500 atoms, which for the amorphous ones were wider but no deeper. The projectile's fate was the same in 97%, and the energy that it kept differed by a mean 0.4% of the impact's. Where either cell lost an atom off its top, both lost as many in about 70%. The counts of broken bonds differed by 28% of their mean. This sort of impact hasn't been checked against measurements.", "doubts": ["Some of these results are doubtful; see the notes after them."], "depths": "Depths count down from the host's top, which is the highest atom of its own elements in the slab at rest, outside any loose molecule, and are negative above that. Bonds are judged by distance.", "first_atoms_near_the_line_of_flight_in_r²SCAN": [{"atom": "Cl", "depth_Å": -2.03, "off_the_line_by_Å": 0.7, "bonded_to": "1 Ge", "its_shortest_bond_Å": 2.16, "Bader_charge_e": -0.51}, {"atom": "Ge", "depth_Å": 0.0, "off_the_line_by_Å": 0.1, "bonded_to": "3 Ge and 1 Cl", "its_shortest_bond_Å": 2.16, "Bader_charge_e": 0.51}, {"atom": "Ge", "depth_Å": 4.17, "off_the_line_by_Å": 1.31, "bonded_to": "4 Ge", "its_shortest_bond_Å": 2.42}, {"atom": "Ge", "depth_Å": 5.51, "off_the_line_by_Å": 0.73, "bonded_to": "4 Ge", "its_shortest_bond_Å": 2.43}], "outcome_in_r²SCAN": "The Ar is reflected, and keeps 1.53 eV (3.1% of its energy). Nothing else leaves within 410 fs. The computing time ran out before the impact was over, so the slab wasn't relaxed.", "the_trajectory_in_r²SCAN": {"fs": 410, "steps": 190, "the_projectile's_greatest_depth_Å": -1.35, "its_closest_approaches_Å": {"Cl": 1.43, "Ge": 1.86}, "falls_to_a_lower_electronic_state": ["0.12 eV at 74 fs"], "what_came_clear": [{"what": "Ar", "through": "the top", "clear_after_fs": 191, "kinetic_energy_far_away_eV": 1.53, "degrees_from_the_normal": 9, "turned_by_degrees": 171, "cost_of_the_rest_of_its_way_when_taken_out_eV": 0.03}], "greatest_kinetic_energy_of_one_of_the_slab's_atoms_eV": {"Ge": {"in_the_trajectory": 8.45, "from_a_head-on_collision_of_two_free_atoms": 45.79}, "Cl": {"in_the_trajectory": 30.71, "from_a_head-on_collision_of_two_free_atoms": 49.82}}, "where_the_energy_is_at_the_end_eV": {"the_motion_of_all_that_left": 1.53, "the_motion_of_all_that_stayed": 16.3, "potential_energy": 20.67, "taken_up_by_friction": 11.38, "lost_in_changes_of_electronic_state": 0.12, "lost_by_the_total's_error": 0.0}, "some_steps": {"columns": ["fs", "the projectile's depth, Å", "its kinetic energy, eV", "its nearest atom, Å", "the slab's kinetic energy, eV", "the potential energy, eV"], "rows": [[0.8, -5.65, 50.01, "Cl 3.69", 0.0, -0.01], [5.0, -5.0, 49.94, "Cl 3.05", 0.0, 0.07], [9.2, -4.35, 49.03, "Cl 2.43", 0.01, 0.96], [13.5, -3.7, 43.35, "Cl 1.84", 0.25, 6.39], [18.4, -3.07, 25.3, "Cl 1.44", 4.91, 19.89], [19.6, -2.95, 20.96, "Cl 1.43", 8.23, 20.95], [25.9, -2.5, 15.44, "Cl 1.97", 26.8, 7.69], [33.2, -2.13, 14.32, "Cl 2.43", 31.88, 3.75], [56.3, -1.38, 2.12, "Ge 1.90", 31.02, 16.85], [88.9, -1.64, 3.11, "Cl 2.68", 23.46, 22.85], [131.1, -2.46, 1.41, "Cl 2.68", 19.61, 25.41], [179.1, -3.71, 1.56, "Cl 3.78", 13.63, 30.47], [221.1, null, null, null, 12.94, 29.68], [389.1, null, null, null, 14.79, 22.82]]}}, "the_hardest_collision": {"about": "The step with the greatest force on the projectile, before anything had left. Its potential energy counts from the slab at rest and the projectile far away, and is a single point in each method on r²SCAN's structures. ", "fs": 19.6, "depth_Å": -2.95, "nearest_atom": "Cl", "distance_Å": 1.43, "r²SCAN_force_eV_per_Å": 53.7, "the_projectile's_kinetic_energy_eV": 20.96, "potential_energy_eV": {"r²SCAN": 20.95, "r²SCAN+rVV10": 20.79, "PBEsol": 19.82, "RPBE": 21.02}, "the_methods'_spread": "1.20 eV, which is 2% of the impact's energy"}, "starting_structure": {"about": "36 atoms at and beneath the first contact, relaxed in r²SCAN. All places are in Cartesian Å, with x and y from the aim, and z from the host's top. The line of flight crosses x = y = 0 at z = 0.00.", "cell": [[11.313, 11.313, 0.0], [-11.313, 11.313, 0.0], [0.0, 0.0, 28.1]], "r²SCAN_gap_on_these_k-points_eV": 1.06, "atoms": ["Cl 0.43 -0.55 2.03", "Cl -2.40 2.27 2.03", "Cl 3.25 2.28 2.03", "Cl -2.41 -3.38 2.03", "Cl 3.26 -3.39 2.03", "Cl 0.43 5.10 2.02", "Cl -5.23 -0.55 2.03", "Ge -0.09 -0.03 0.00", "Ge -1.88 1.76 0.00", "Ge 2.73 2.80 0.00", "Ge -2.92 -2.86 0.00", "Ge 0.95 4.59 0.00", "Ge -4.71 -1.07 0.00", "Ge 3.78 -3.90 0.00", "Ge 1.77 0.93 -1.25", "Ge -1.05 -1.90 -1.25", "Ge -0.93 3.63 -1.25", "Ge -3.76 0.80 -1.25", "Ge 4.73 -2.03 -1.25", "Ge 1.90 -4.85 -1.25", "Ge 4.60 3.75 -1.25", "Ge -3.88 -4.73 -1.25", "Ge 3.25 -0.55 -2.56", "Ge 0.42 -3.38 -2.56", "Ge -2.41 5.11 -2.56", "Ge -5.23 2.28 -2.56", "Ge 0.42 2.28 -2.79", "Ge -2.40 -0.55 -2.79", "Ge 1.84 -1.96 -4.01", "Ge 4.67 0.86 -4.01", "Ge -0.99 -4.79 -4.01", "Ge -0.99 0.86 -4.17", "Ge 1.84 3.69 -4.17", "Ge -3.82 -1.97 -4.17", "Ge -2.42 2.30 -5.50", "Ge 0.45 -0.58 -5.51"]}, "notes_on_the_results": {"doubts": ["The run reached its limit of computing time at 410 fs, while an atom was still fast or loose or might rebound, so more might yet have happened."]}, "run_times": ["r²SCAN relaxation in VASP (192 atoms): 2,126 s on 32 vCPUs (Intel Xeon).", "single points of a free atom or molecule in VASP, in several spin states (r²SCAN) (1 atoms): 32 s on 16 vCPUs (AMD EPYC).", "a leg of a r²SCAN trajectory in VASP, 16 runs (193 atoms): 7,445 to 31,949 s each on 32 vCPUs (AMD EPYC, Intel Xeon).", "single points in VASP (r²SCAN, r²SCAN+rVV10, PBEsol, RPBE), 2 runs (192 to 193 atoms): 1,191 to 3,276 s each on 32 vCPUs (AMD EPYC).", "single points of a free atom or molecule in VASP, in several spin states (r²SCAN, r²SCAN+rVV10, PBEsol, RPBE) (1 atoms): 54 s on 16 vCPUs (AMD EPYC).", "r²SCAN single point in VASP, with Bader's charges by critic2 (192 atoms): 836 s on 32 vCPUs (AMD EPYC)."]}